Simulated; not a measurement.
{"material": "amorphous Hf₉₅Nb₅ oxide", "nominal_atomic_percent": {"Hf": 31.4, "Nb": 1.65, "O": 66.94}, "how_its_cells_were_made": "The learned potential PET-MAD-S 1.6 cooled 6 melts of about 100 atoms (starting temperature 4200 to 4500 K) at 92 to 99 K/ps, with its pressure corrected to DFT's, to 45% of their starting temperature, and then to 300 K in a few ps. VASP, in r²SCAN+rVV10 without spin, then relaxed each glass's atoms and volume at 0 K. Springs kept the hot anions from pairing. So fast a quench leaves more disorder than a real glass has, and the composition may really crystallise or unmix.", "cell": "Number 5 of 6. One cell's values scatter about the glass's.", "atoms_in_the_cell": {"Hf": 31, "Nb": 2, "O": 67}, "structure": {"method": "A learned potential's quench, last relaxed in r²SCAN+rVV10 by our DFT code.", "cubic_cell_side_angstrom": 10.609, "positions_angstrom": {"Hf": [[7.32, 6.47, 4.51], [4.93, 7.66, 2.47], [10.59, 9.95, 9.06], [8.48, 0.58, 5.26], [3.68, 6.67, 10.27], [5.44, 9.27, 5.44], [2.23, 3.78, 10.19], [4.96, 1.56, 6.64], [1.64, 0.64, 6.52], [5.33, 4.21, 2.0], [0.09, 1.52, 1.09], [8.03, 3.5, 5.73], [0.5, 9.69, 3.99], [2.6, 4.1, 6.32], [8.27, 8.27, 7.27], [3.51, 1.57, 3.47], [9.06, 4.74, 2.32], [3.65, 9.46, 8.28], [8.07, 5.19, 9.51], [5.28, 3.6, 9.13], [0.78, 6.75, 8.62], [5.12, 0.73, 0.5], [7.78, 1.05, 9.15], [5.18, 6.22, 7.22], [7.94, 9.27, 2.63], [7.67, 1.88, 2.42], [10.5, 5.91, 5.35], [10.1, 7.4, 1.24], [6.63, 8.35, 10.3], [2.35, 9.74, 1.23], [2.71, 7.47, 5.12]], "Nb": [[2.15, 4.81, 2.73], [10.18, 3.03, 8.2]], "O": [[4.39, 3.48, 7.08], [3.75, 5.75, 5.87], [0.44, 2.91, 10.05], [0.37, 5.63, 2.28], [8.93, 4.97, 4.34], [1.52, 0.58, 2.76], [4.58, 0.54, 4.82], [7.23, 3.92, 2.64], [9.39, 2.96, 1.64], [9.91, 5.3, 8.73], [8.86, 6.94, 5.86], [8.51, 3.21, 9.24], [6.03, 9.29, 1.53], [7.43, 9.72, 6.08], [4.01, 2.49, 10.36], [6.51, 5.0, 8.2], [1.69, 3.19, 1.57], [7.15, 0.31, 3.6], [3.56, 4.99, 1.11], [5.09, 7.66, 8.87], [4.02, 8.57, 4.04], [8.66, 7.11, 2.88], [9.17, 9.4, 4.25], [10.24, 8.17, 7.7], [8.68, 1.94, 7.15], [8.83, 5.78, 0.65], [2.6, 2.19, 5.41], [1.41, 4.57, 4.54], [2.04, 9.64, 5.28], [6.63, 4.95, 5.64], [3.67, 3.64, 3.37], [7.78, 7.24, 8.97], [0.22, 8.13, 10.15], [1.19, 0.12, 0.01], [3.97, 8.17, 6.57], [8.64, 9.98, 8.36], [3.75, 10.04, 10.22], [6.42, 7.45, 6.26], [8.46, 8.59, 0.75], [3.3, 0.88, 7.67], [6.05, 1.92, 8.41], [7.04, 1.5, 0.48], [6.32, 10.22, 9.7], [3.88, 5.08, 8.97], [5.56, 6.89, 0.62], [3.86, 0.19, 2.02], [2.6, 7.67, 8.9], [1.39, 6.09, 6.73], [1.64, 9.72, 7.91], [1.64, 3.67, 8.03], [6.69, 1.99, 5.7], [5.72, 5.92, 3.13], [9.95, 4.06, 6.52], [0.35, 1.28, 7.94], [1.63, 5.7, 10.24], [0.69, 8.75, 2.15], [5.29, 10.19, 7.21], [9.25, 0.42, 2.13], [3.02, 6.38, 3.29], [8.72, 2.37, 4.23], [6.27, 4.29, 0.13], [6.52, 8.28, 3.84], [10.55, 0.59, 5.33], [5.36, 2.12, 2.3], [3.25, 7.94, 1.23], [0.74, 7.56, 4.57], [9.51, 0.83, 10.15]]}}, "density": {"method": "The volume that VASP's r²SCAN+rVV10 gave after the learned potential's quench.", "known_error": "It was 4% from the measured density (root mean square) in 45 oxide glasses and dense films.", "g_per_cm3": 9.44}, "thermal_conductivity": {"method": "Calculated by the harmonic theory of Allen and Feldman, in r²SCAN+rVV10 without spin, by our plane-wave PAW DFT code. That relaxed the cell's atoms again at its volume, to 0.003 eV/Å, and found its force constants by perturbation theory, at 500 eV and Γ. They were interpolated to 4×4×4 wavevectors, with the long-ranged forces of the Born charges. A mode's diffusivity sums its couplings to the others by the heat flux, and we gave that sum's delta function a Gaussian's standard deviation of 1.1 meV, which is four spacings of the lower half of the modes. The modes have Bose–Einstein statistics, and the structure is frozen at every temperature. Anharmonicity, the long free paths of sound waves, any electrons' heat and a film's interfaces are left out.", "known_error": "It usually reads low, and it failed its check on films. For about 55 bulk oxide glasses at room temperature, it gave a median 0.8 of the measured value, and 0.65 to 1.1 for eight in ten. About a quarter of those were measured as diffusivities, which we multiplied by our own heat capacities. For 19 oxide and nitride films the median was 0.8 too, but that range was 0.5 to 1.6, and it predicted the changes between one laboratory's films no better than assuming none. In–Zn and In–Ga–Zn oxides read 0.45 to 0.75, and no oxide of Hf or Zr could be checked. Other temperatures are nearly unchecked, and the cold values can be much lower still, as Si₃N₄'s was at 100 K.", "at_300_k_w_per_m_k": 0.906, "along_x_y_and_z_at_300_k_w_per_m_k": [0.896, 0.924, 0.898], "by_temperature_w_per_m_k": {"100 K": 0.438, "150 K": 0.609, "200 K": 0.741, "250 K": 0.837, "300 K": 0.906, "400 K": 0.993, "500 K": 1.04, "600 K": 1.07}}, "dielectric_response": {"method": "Perturbation theory in r²SCAN+rVV10 by our DFT code, on a shifted 2×2×2 mesh, with the ions' part from the harmonic modes at Γ. One soft mode can dominate that part in a cell.", "known_error": "These weren't themselves checked against measurements. In 356 oxide cells both constants were a median 2% above those of a method in VASP, whose static constant erred by about 25% against measured oxides. That one was 1.6 to 1.8 times too high for five of nine films with much La or Zr, and only 0.4 to 0.6 of the four highest measured constants, those of Nb₂O₅, SrTa₂O₆, LaLuO₃ and a bismuth borate.", "electronic_dielectric_constant": 4.61, "static_dielectric_constant": 31.2, "mean_born_charges_e": {"Hf": 5.11, "Nb": 6.27, "O": -2.55}}, "run_times": ["r²SCAN+rVV10 relaxation, perturbation theory with a field and Allen–Feldman sums in our DFT code (100 atoms): 767 s on 16 vCPUs (AMD EPYC)."]}